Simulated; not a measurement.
{"formula": "Cs4Ce3NdS8", "space_group": "R-3m", "property": "refractive index and optical absorption", "method": {"name": "r²SCAN+rVV10 by independent particles, moved to HSE06's gap, without excitons, local fields, phonons or spin–orbit coupling", "program": "our DFT code", "known_error": "We have no test on magnets or with 4f electrons held in the core, and in our tests on 54 other crystals with direct gaps over 1.2 eV, it missed the refractive index measured below the gap by 3% on average."}, "notes": ["Spin–orbit coupling, which is left out, splits a partly filled f shell, and may change the gap and this spectrum markedly.", "The onsets share the error of HSE06's gap. We have no test on such magnets, and in our tests on 44 magnetic insulators of 3d metals HSE06 missed the measured gap by 0.7 eV on average.", "The remaining notes are on the crystal's structure and ground state.", "Nd is calculated as trivalent, with its 4f electrons held in the core, so their moment and levels are left out. Its PAW file is pslibrary's, regenerated with an added f projector that was set by agreement with VASP.", "r²SCAN leaves the 4f electron of trivalent Ce at the Fermi level, which can make an insulator a metal. A partly filled 4f shell has several states in r²SCAN, and a calculation can end in one that is up to 0.1 eV per atom above the lowest.", "Beside the open 4f shell of trivalent Ce, Eu or Yb, the gap in r²SCAN+rVV10 usually opens at the 4f levels, and was 4 to 8 times too narrow in our tests on five oxides.", "r²SCAN+rVV10 can choose the wrong magnetic order, or give one to a crystal that really has none."], "caution": "Some of these results are doubtful; see the notes after them.", "values": {"refractive_index_at_long_wavelengths": 2.01, "electronic_permittivity": 4.06, "refractive_index_at_589_nm": 2.07, "refractive_index_at_589_nm_by_polarisation": {"across c": 2.1, "along c": 2.02}, "birefringence_at_long_wavelengths": 0.069, "birefringence_at_589_nm": 0.082, "abbe_number": 22, "onset_of_direct_absorption_at_1_per_μm_eV": 2.9, "onset_above_band_gap_eV": 0.11, "onset_of_direct_absorption_at_10_per_μm_eV": 5.21, "direct_absorption_at_589_nm_per_μm": 0, "efficiency_of_an_ideal_solar_cell_0.5_μm_thick_by_direct_absorption_percent": 5.0}, "structure": {"cell": {"a": 8.489, "c": 24.097}, "sites": [["Cs", "3a", 0, 0, 0], ["Cs", "9e", 0.5, 0, 0], ["Ce", "9d", 0.5, 0, 0.5], ["Nd", "3b", 0, 0, 0.5], ["S", "6c", 0, 0, 0.2292], ["S", "18h", 0.1673, 0.8327, 0.104]], "relaxed_in": "r²SCAN+rVV10", "starting_structure": "a calculated one from the Alexandria database"}, "ground_state": {"method": "r²SCAN+rVV10", "program": "our DFT code", "energy_above_hull_meV_per_atom": 2, "magnetic_order_without_the_4f_moments_of_Nd": "ferromagnetic", "kind_of_order_is_decided_in_this_method": false}, "notes_on_the_results": {"notes": ["Every transition is moved up by 2.18 eV, which makes the least direct gap 2.79 eV, as in HSE06. That is also its band gap. The calculated cell is nearly 4 copies of a smaller one, whose bands it folds together, so the least direct gap here may be an indirect gap of that smaller cell.", "The transition across r²SCAN+rVV10's least direct gap, at Γ in this cell's folded zone, is weak: its Kane energy 2|p|²/m is 0.03 eV, as a mean over polarisations (0.04 across c and 0.02 along c). Several states lie at each end, and the Kane energy is summed over those at one end. The first transition at that point whose mean Kane energy is 1 eV or more lies 2.30 eV higher.", "Some polarisation reaches 1 per μm at 2.87 eV, and at 3.06 eV all of them do, a spread of 0.19 eV. By axis, it is first reached at 2.87 eV across c and 3.06 eV along c.", "Up to 10 eV, the mean ε₂, smoothed by 0.1 eV, has peaks of 0.33 at 3.2 eV, 4.8 at 6.2 eV and 8.4 at 9.3 eV.", "Sunlight (AM1.5G) offers 3.2 mA/cm² above the band gap of 2.79 eV, of which a film 500 nm thick on a mirror, with no reflection at its front, absorbs 2.2. With only the radiative loss of a perfect absorber with that gap, a film's efficiency would be 5.0%. That is as uncertain as the absorption near the edge.", "The shift exceeds the gap that it corrects, so the strength of the absorption near the edge is uncertain. Where that absorption is strong, the index is uncertain too, even at long wavelengths. In a magnet one shift for all transitions is crude, and those within an ion's own shell, which colour many such crystals, are missing. The 4f electrons of Nd are held in the core, so every transition from or to them is missing, and the real crystal can absorb light below these onsets. r²SCAN+rVV10 misplaces the f levels of Ce, so the transitions from or to them are unreliable.", "The remaining notes are on the crystal's structure and ground state.", "The magnetic order is undecided, since the lowest states are too close to rank with confidence.", "The magnetic order is in doubt, since the runs that ranked the orders may have filled the orbitals differently."]}, "run_times": {"this_property": ["Our DFT code, HSE06 single point with band energies (16 atoms, 16 k-points, bands at 2 k-points, spin-polarised): 7.4 min on 16 vCPUs (Intel Xeon).", "Our DFT code, r²SCAN+rVV10 single point with independent-particle optics, 2 runs (16 atoms, 108 k-points, spin-polarised): 1.8 min (1 k-point for the optics, 67 empty bands) and 22 min (128 empty bands, k·p interpolation between the k-points) on 16 vCPUs (Intel Xeon).", "Together these used 8.4 vCPU-hours."]}}